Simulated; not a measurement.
{"formula": "Ac2ReO5", "space_group": "I4/m", "property": "spin–orbit splittings at the band edges", "method": {"name": "r²SCAN with spin–orbit coupling", "program": "dft", "known_error": "In our tests on 11 semiconductors with no atom heavier than tellurium, r²SCAN's split-off energies were typically 5% under the measured ones (in Carrier and Wei, arXiv:cond-mat/0403409), while its gaps are usually too narrow, and its spin splittings have had only one test against measurement (Sakano et al., arXiv:1205.3005)."}, "notes": ["The bands, and so the gap, were made self-consistent with spin–orbit coupling, with no atom moved.", "The crystal has an inversion, which with time reversal keeps every level twofold, so no band's spins are split.", "Coordinates of k are in the reciprocal axes of the conventional cell.", "The remaining notes are on the crystal's structure and ground state.", "The gap in r²SCAN is typically 20 to 30% too narrow, by our tests.", "With spin–orbit coupling a gap in r²SCAN is usually too narrow, so it needn't be nearer the real one than the gap without."], "values": {"r²SCAN_gap_without_the_coupling_eV": 1.34, "r²SCAN_gap_with_the_coupling_eV": 1.2, "valence_top_at": "near k = (0, 0, 0.46)", "conduction_bottom_at": "Γ", "valence_spin_splitting_meV": 0, "valence_spin_splitting_coefficient_α_eV_Å": 0, "conduction_spin_splitting_meV": 0, "conduction_spin_splitting_coefficient_α_eV_Å": 0}, "structure": {"cell": {"a": 9.166, "c": 6.22}, "sites": [["Ac", "8h", 0.1087, 0.3166, 0], ["Re", "4e", 0, 0, 0.3183], ["O", "4d", 0, 0.5, 0.25], ["O", "16i", 0.0917, 0.8176, 0.2447]], "relaxed_in": "r²SCAN", "starting_structure": "a guess, made by putting other elements into another crystal's structure, and relaxing or resizing it with learned potentials"}, "ground_state": {"method": "r²SCAN", "program": "dft", "energy_above_hull_meV_per_atom": 0, "magnetic_order": "none"}, "notes_on_the_results": {"notes": ["Without the coupling, neither edge is a threefold level that lies clear of the other bands, so no split-off energy is given."]}, "run_times": {"this_property": ["r²SCAN+SOC single point with band energies (16 atoms, 32 k-points, with a search for the band edges over many further k-points): 3.7 min on 16 vCPUs (AMD EPYC)."]}}